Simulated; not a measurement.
{"formula": "Sr3Co4Sn4", "space_group": "I-43m", "property": "plasma frequency and Fermi velocity", "method": {"name": "r²SCAN", "program": "The DFT code and BoltzTraP2 26.3.1", "known_error": "In our tests on 28 metals, its plasma frequencies missed the measured ones by 13% in the median and were mostly too high, most of all in the magnets Fe and FeSn, at 1.7 and 2.6 times the measured."}, "notes": ["BoltzTraP2 interpolated the bands from 116 irreducible k-points. The sums over the Fermi surface are at 300 K, without spin–orbit coupling, averaged over magnetic domains. The plasma frequency is Drude's, unscreened. All electrons are taken to have one mean free path λ, which isn't calculated. Correlations that make electrons heavier are left out.", "These are the figures of the magnetic order that is given, and can change much with that order.", "The remaining notes are on the crystal's structure and ground state.", "r²SCAN puts the magnetic metals Cr, Fe and Co too low in energy beside many of their compounds, so one that has been made can seem unstable, most of all where that element is among its competing phases.", "A non-collinear magnetic order, of which none was calculated, may be lower.", "r²SCAN can give a metal moments that are too large, or that the real one lacks, and can choose the wrong order."], "caution": "The crystal's structure or ground state is in some doubt; see the notes after the results.", "structure": {"cell": {"a": 7.987}, "sites": [["Sr", "6b", 0, 0.5, 0.5], ["Co", "8c", 0.1138, 0.1138, 0.1138], ["Sn", "8c", 0.3016, 0.3016, 0.3016]], "relaxed_in": "r²SCAN", "starting_structure": "a calculated one from the Alexandria database"}, "values": {"plasma_frequency_eV": 1.8, "rms_fermi_velocity_1e5_m_per_s": 2.46, "resistivity_times_mean_free_path_1e-16_ohm_m2": 41.7, "spin_polarisation_of_current_percent": 13}, "ground_state": {"method": "r²SCAN", "program": "dft", "energy_above_hull_meV_per_atom": 210, "magnetic_order": "ferrimagnetic", "kind_of_order_is_decided_in_this_method": false}, "notes_on_the_results": {"notes": ["The mean plasma frequency is 1.35 eV for the majority spin and 1.19 eV for the minority spin, which add in squares. In these sums the two spins have 0.10 and 0.37 states per eV and atom, with root-mean-square velocities of 3.96 and 1.83 × 10⁵ m/s. With one relaxation time, the current's spin polarisation is 13%, in favour of the majority spin.", "The remaining notes are on the crystal's structure and ground state.", "The magnetic order is undecided, since the lowest states are too close to rank with confidence.", "In its magnetic order, a distortion strains the crystal by up to 1.9% and shifts atoms by up to 0.09 Å, which is averaged out in the structure that is given."]}, "run_times": {"this_property": ["r²SCAN single point with band energies, 3 runs (11 atoms, 8×8×8 k-mesh, spin-polarised): from 25 s (bands at 44 k-points) to 2.7 min (bands at 320 k-points) on 16 vCPUs, summing to 4.4 min.", "BoltzTraP2, band interpolation and Boltzmann transport, 2 runs (11 atoms): 4 s (11 bands, 44 irreducible k-points) and 4 s (13 bands, 116 irreducible k-points) on 4 vCPUs (Intel Xeon).", "Together these used 71 vCPU-minutes."]}}